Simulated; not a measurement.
{"title": "The residual resistivity of amorphous Ir50Ti50", "composition, at.%": {"Ir": 50.0, "Ti": 50.0}, "series": ["The residual resistivity of amorphous Ir–Ti"], "method": "The Kubo–Greenwood formula, summed by our own script on the levels and velocities of plane-wave PAW DFT in VASP 6.6.1, in r²SCAN, PBEsol and LDA, all on structures that PBEsol relaxed at 400 eV on 2×2×2 k-points. Each method has one self-consistent run on each cell, on 8 other inequivalent k-points, at 400 eV, with a Gaussian smearing of 0.1 eV and the PBE PAW datasets Ti_pv and Ir. The runs have no spin, and no moments were tried. A periodic cell conducts perfectly by itself, so each one's conductivity, as a mean over directions, was summed with an added scattering rate η of 0.1 to 0.5 eV (a Lorentzian's half width), and fitted to 1/(ρ + aη) + cη. The result is the cells' mean ρ, and the extrapolation is our own. The atoms are at rest, so it leaves out phonons, as well as grain boundaries, surfaces, spin–orbit coupling and localisation beyond the cell.", "structures found by": "Three glasses of 140 atoms in a cube were quenched on the learned potential PET-MAD-XS, which has no spin, with every mass set to 40 u. Each random packing was held at 4200 K for 4 ps, cooled to 1260 K at a fixed volume, in 20 ps, and then further at zero pressure. The learned potential PET-MAD relaxed its atoms, and PBEsol then relaxed those and its volume. That is a far faster quench than any real one, and a deposited film may be less dense, differently ordered, partly crystalline or of several phases.", "our tests": "We haven't tested the size of the glass's cell, or the speed of its quench.", "lab check": "This method missed its lab check on glasses. r²SCAN (or PBEsol, for one with moments) was off by a factor of 1.5 on average, where our limit for passing is 1.35, against the measured resistivities of 14 amorphous alloys of transition metals with Si, Al or N. It was too low for 12 of them, and sevenfold too low for the richest in Si. It also put two of Ti with Si in the wrong order, among three pairs that differ only in composition. All were of two elements, only one had N, and none had Cu, Ru, Rh, Ir, B, C, O or two transition metals.", "results": {"r²SCAN": {"the residual resistivity, in µΩ·cm": 205, "the same from each cell alone, µΩ·cm": [205, 212, 200], "the same from η of 0.2 to 0.6 eV, µΩ·cm": 203, "states at the Fermi level, per eV and atom": 0.7}, "PBEsol": {"the residual resistivity, in µΩ·cm": 188, "the same from each cell alone, µΩ·cm": [189, 192, 185], "the same from η of 0.2 to 0.6 eV, µΩ·cm": 186, "states at the Fermi level, per eV and atom": 0.78}, "LDA": {"the residual resistivity, in µΩ·cm": 183, "the same from each cell alone, µΩ·cm": [183, 185, 179], "the same from η of 0.2 to 0.6 eV, µΩ·cm": 181, "states at the Fermi level, per eV and atom": 0.8}}, "the methods' range, as % of their mean": 11, "each element's rough share of the states at the Fermi level within the atoms' spheres, in r²SCAN, %": {"Ir": 40, "Ti": 60}, "the relaxed cells, in PBEsol": {"density, g/cm³": 13.0, "shortest and typical distance from an atom of the first element to the nearest of the second, Å": {"Ir–Ir": [2.55, 2.68], "Ir–Ti": [2.35, 2.5], "Ti–Ti": [2.61, 2.85]}}, "the first cell": {"vectors, Å": [[12.922, 0.0, 0.0], [0.0, 12.922, 0.0], [0.0, 0.0, 12.922]], "atoms, Å": [["Ti", 6.65, 8.67, 0.17], ["Ti", 9.65, 7.09, 5.67], ["Ti", 1.02, 2.64, 12.2], ["Ti", 5.88, 1.24, 11.34], ["Ti", 2.89, 12.02, 8.72], ["Ti", 4.41, 8.94, 2.04], ["Ti", 5.09, 7.16, 10.83], ["Ti", 0.83, 11.94, 6.09], ["Ti", 8.77, 0.92, 11.76], ["Ti", 3.15, 4.97, 11.88], ["Ti", 11.01, 10.7, 5.29], ["Ti", 8.87, 11.96, 7.3], ["Ti", 3.67, 12.85, 4.21], ["Ti", 6.45, 9.8, 10.44], ["Ti", 1.67, 3.47, 9.59], ["Ti", 7.02, 5.36, 9.36], ["Ti", 11.04, 8.18, 7.83], ["Ti", 8.52, 1.83, 3.62], ["Ti", 6.41, 9.41, 5.85], ["Ti", 5.28, 12.04, 6.64], ["Ti", 3.65, 12.37, 11.32], ["Ti", 4.13, 5.1, 8.8], ["Ti", 10.61, 11.97, 9.93], ["Ti", 2.21, 10.12, 0.1], ["Ti", 11.82, 2.05, 10.06], ["Ti", 0.99, 6.08, 0.03], ["Ti", 12.32, 10.48, 12.23], ["Ti", 6.91, 3.75, 2.31], ["Ti", 4.9, 2.04, 5.83], ["Ti", 1.46, 8.43, 10.96], ["Ti", 6.93, 0.84, 8.35], ["Ti", 8.79, 2.35, 6.55], ["Ti", 5.07, 5.44, 0.78], ["Ti", 11.78, 7.28, 11.01], ["Ti", 7.55, 7.85, 8.01], ["Ti", 0.06, 10.38, 2.86], ["Ti", 2.89, 5.24, 5.48], ["Ti", 7.91, 11.43, 4.38], ["Ti", 1.04, 1.46, 7.79], ["Ti", 10.73, 3.96, 2.5], ["Ti", 3.07, 6.25, 2.36], ["Ti", 2.58, 7.96, 6.86], ["Ti", 5.95, 11.57, 2.21], ["Ti", 4.08, 1.72, 9.15], ["Ti", 7.33, 3.44, 12.46], ["Ti", 10.8, 8.94, 1.41], ["Ti", 9.51, 5.7, 11.39], ["Ti", 4.54, 9.54, 8.27], ["Ti", 12.78, 6.87, 2.6], ["Ti", 10.53, 4.83, 6.61], ["Ti", 5.59, 5.16, 6.12], ["Ti", 2.36, 10.05, 4.23], ["Ti", 9.3, 9.61, 11.63], ["Ti", 7.05, 11.65, 12.57], ["Ti", 1.03, 10.01, 8.38], ["Ti", 8.99, 8.88, 3.72], ["Ti", 0.32, 2.73, 3.45], ["Ti", 8.72, 4.87, 4.3], ["Ti", 11.2, 0.36, 7.2], ["Ti", 2.83, 1.32, 1.88], ["Ti", 12.14, 5.12, 8.94], ["Ti", 8.99, 12.65, 1.71], ["Ti", 11.41, 0.66, 3.18], ["Ti", 7.38, 6.74, 2.27], ["Ti", 4.46, 7.7, 4.71], ["Ti", 0.46, 3.85, 6.18], ["Ti", 4.09, 3.54, 3.26], ["Ti", 0.06, 6.72, 6.04], ["Ti", 11.27, 2.08, 0.12], ["Ti", 9.46, 3.85, 8.95], ["Ir", 1.63, 5.51, 7.74], ["Ir", 11.56, 8.3, 4.27], ["Ir", 5.43, 5.64, 3.52], ["Ir", 2.41, 2.46, 4.82], ["Ir", 10.4, 11.0, 3.04], ["Ir", 6.85, 3.32, 4.96], ["Ir", 8.0, 5.06, 6.92], ["Ir", 8.98, 9.43, 6.37], ["Ir", 0.01, 12.4, 8.89], ["Ir", 4.81, 10.35, 12.89], ["Ir", 0.41, 9.4, 5.97], ["Ir", 12.14, 4.36, 11.43], ["Ir", 9.76, 0.13, 4.98], ["Ir", 5.88, 3.33, 7.88], ["Ir", 9.45, 1.23, 8.98], ["Ir", 3.46, 2.3, 11.71], ["Ir", 3.09, 0.54, 6.68], ["Ir", 8.91, 4.97, 1.03], ["Ir", 11.25, 10.76, 7.68], ["Ir", 5.61, 1.47, 3.21], ["Ir", 11.55, 2.85, 7.68], ["Ir", 6.61, 9.05, 3.12], ["Ir", 5.12, 7.27, 7.28], ["Ir", 1.74, 12.6, 0.07], ["Ir", 6.99, 5.95, 12.35], ["Ir", 9.73, 3.18, 11.31], ["Ir", 10.05, 11.78, 12.54], ["Ir", 12.09, 12.1, 1.27], ["Ir", 8.33, 10.18, 1.38], ["Ir", 5.04, 2.81, 0.84], ["Ir", 6.99, 0.98, 0.82], ["Ir", 0.06, 8.41, 0.35], ["Ir", 2.99, 10.64, 6.61], ["Ir", 11.31, 6.19, 0.43], ["Ir", 4.82, 10.62, 4.4], ["Ir", 7.38, 2.71, 10.01], ["Ir", 11.6, 5.41, 4.49], ["Ir", 0.41, 7.63, 8.61], ["Ir", 9.23, 9.63, 9.12], ["Ir", 12.35, 0.13, 11.6], ["Ir", 3.15, 11.33, 2.09], ["Ir", 7.07, 0.59, 5.66], ["Ir", 0.38, 1.46, 1.41], ["Ir", 4.56, 0.11, 0.56], ["Ir", 5.35, 12.2, 9.51], ["Ir", 3.14, 7.42, 9.21], ["Ir", 1.93, 8.54, 2.1], ["Ir", 2.48, 3.89, 1.21], ["Ir", 8.97, 7.57, 0.29], ["Ir", 5.29, 4.27, 10.96], ["Ir", 9.97, 6.72, 2.74], ["Ir", 1.14, 12.65, 3.58], ["Ir", 1.32, 5.84, 10.43], ["Ir", 8.05, 11.93, 10.27], ["Ir", 6.93, 10.55, 8.04], ["Ir", 11.84, 9.52, 10.01], ["Ir", 3.63, 7.62, 12.83], ["Ir", 1.33, 11.1, 10.73], ["Ir", 9.66, 6.35, 8.82], ["Ir", 10.72, 2.81, 4.86], ["Ir", 1.93, 7.5, 4.51], ["Ir", 12.76, 1.25, 5.46], ["Ir", 7.78, 7.7, 10.59], ["Ir", 1.62, 0.96, 10.33], ["Ir", 1.34, 4.93, 3.53], ["Ir", 7.16, 7.13, 5.19], ["Ir", 12.77, 4.11, 1.18], ["Ir", 3.7, 9.73, 10.59], ["Ir", 3.08, 3.26, 7.35], ["Ir", 9.18, 2.36, 1.29]]}, "run_times": ["melting and quenching, on the learned potential PET-MAD-XS, 3 runs (140 atoms): 742 to 1,069 s each on 4 vCPUs (AMD EPYC, Intel Xeon).", "relaxations with the learned potential PET-MAD, and not DFT, 3 runs (140 atoms): 26 to 34 s each on 4 vCPUs (Intel Xeon).", "PBEsol relaxation, in VASP, 7 runs (140 atoms): 361 to 4,718 s each on 32 vCPUs (AMD EPYC, Intel Xeon).", "r²SCAN single point with optical matrix elements, in VASP, 3 runs (140 atoms): 2,852 to 3,236 s each on 32 vCPUs (AMD EPYC, Intel Xeon).", "PBEsol single point with optical matrix elements, in VASP, 3 runs (140 atoms): 1,167 to 4,426 s each on 32 vCPUs (AMD EPYC).", "LDA single point with optical matrix elements, in VASP, 3 runs (140 atoms): 1,046 to 2,333 s each on 32 vCPUs (AMD EPYC, Intel Xeon)."]}